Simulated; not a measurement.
{"formula": "LaMg2", "space_group": "P6_3/mmc", "property": "electron–phonon coupling and superconductivity", "method": {"name": "Harmonic phonons and their coupling to the electrons by linear response in r²SCAN, without spin–orbit coupling, and then the isotropic Eliashberg equations, with an assumed μ* of 0.13, the conventional value (arXiv:cond-mat/9604124), which we take at the phonons' root mean square energy", "program": "dft", "known_error": "In our tests on 39 superconductors it gave 0.3 to 5.5 times the measured transition temperature, and typically 1.3 times, on 20 its λ was typically 1.5 times the value inferred from experiment, and a few metals that hardly superconduct, or don't, got transitions of up to 12 K."}, "notes": ["The mesh of phonons stands for a supercell 12 Å wide. The electrons' smearing of 0.4 eV, with which the phonons were calculated, can hide a weak charge-density wave. For the sums over the Fermi surface, the phonons and their coupling were interpolated onto a much denser mesh.", "Our own script gets the gap at 0 K, which is Δ and not 2Δ, from the isotropic transition by Mitrović's fit, the coherence length from that gap, and the penetration depth from λ and the plasma energy, as means over directions for a crystal without defects.", "The remaining notes are on the crystal's structure and ground state.", "A real form can lie above another if it is made at high pressure or temperature. DFT can also misrank two forms, as r²SCAN puts rutile above anatase, and hcp Co above bcc."], "values": {"electron_phonon_coupling_lambda": 0.81, "lambda_by_the_element_that_moves": {"La": 0.63, "Mg": 0.17}, "three_lowest_branches_share_of_lambda_percent": 25, "most_strongly_coupled_share_of_the_zone_that_gives_half_of_lambda_percent": 42, "superconducting_temperature_K": 3.4, "superconducting_temperature_at_other_mu_star_K": {"0.10": 4.3, "0.16": 2.6}, "superconducting_temperature_anisotropic_K": 3.5, "superconducting_temperature_by_mcmillans_formula_K": 3.6, "superconducting_temperature_by_allen_and_dynes_formula_K": 3.8, "superconducting_gap_meV": 0.53, "gap_spread_percent": 23, "london_penetration_depth_nm": 110, "coherence_length_nm": 56, "sommerfeld_coefficient_with_phonon_enhancement_mJ_per_K2_per_mol_of_formula_units": 13, "states_of_both_spins_at_fermi_level_per_eV_per_atom": 0.99, "plasma_energy_eV": 2.4, "root_mean_square_fermi_speed_1e6_m_per_s": 0.26, "coupling_weighted_logarithmic_mean_phonon_energy_meV": 8.1, "coupling_weighted_root_mean_square_phonon_energy_meV": 12, "lambda_times_mean_square_phonon_energy_meV2": 110, "phonon_energy_below_which_half_of_lambda_lies_meV": 6.8, "highest_phonon_energy_meV": 35}, "measured": ["Measured on LaMg2 (Fd-3m): Sommerfeld coefficient 4.23 mJ/(K²·mol of atoms).", "Measured on LaMg2 (C15, Fd-3m): superconducting temperature 1.05 K."], "structure": {"cell": {"a": 6.239, "c": 10.103}, "sites": [["La", "4f", "1/3", "2/3", 0.0708], ["Mg", "2a", 0, 0, 0], ["Mg", "6h", 0.8306, 0.6612, 0.25]], "relaxed_in": "r²SCAN", "starting_structure": "a calculated one from the Materials Project"}, "ground_state": {"method": "r²SCAN", "program": "dft", "energy_above_hull_meV_per_atom": 13, "magnetic_order": "none"}, "notes_on_the_results": {"notes": ["The anisotropic transition temperature is from equations that let the gap vary over the Fermi surface, and follow the density of states away from the Fermi level. At a quarter of that temperature, the middle 90% of the states at the Fermi level have gaps of 0.47 to 0.60 meV, a spread of 23% of their mean.", "With an eighth of the points on the mesh for the Fermi surface, λ comes out within 1%, and the transition within 0.1 K. The full mesh's density of states is within 3% of the converged one. The phonons' own mesh wasn't refined.", "The remaining notes are on the crystal's structure and ground state.", "The crystal lies 13 meV per atom above another structure of this formula, a measured one (COD 2206344) in space group Fd-3m."]}, "run_times": {"this_property": ["r²SCAN single point, 2 runs (12 atoms): 8 s (48 k-points) and 17 s (320 k-points) on 4 vCPUs (AMD EPYC).", "r²SCAN relaxation (12 atoms, 144 k-points, 2 steps): 5 s on 16 vCPUs (AMD EPYC).", "r²SCAN DFPT electron–phonon coupling with its ground state, Boltzmann resistivity and Eliashberg equations (12 atoms, 6×6×6 k-mesh, 2×2×2 q-mesh, 14×14×14 fine k- and q-mesh): 19 min on 60 vCPUs (Intel Xeon).", "Together these used 20 vCPU-hours."]}}